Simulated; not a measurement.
{"case": "H as an interstitial at the interface of NiGe(010) on Ge(001)", "method": "The results below are calculated by density functional theory, and not measured. Each follows the name of its functional. The learned potential PET-MAD relaxed 292 starting structures. From its lowest, the roomiest holes, forms found in other regions and displacements of the best, r²SCAN in our DFT code (PAW, 500 eV, Gaussian smearing of 0.1 eV) relaxed 38 to 0.02 eV/Å on a shifted 3×3 k-mesh, and gave the listed sites' values on 5×5. The slab has a dipole correction. Its two ends are held, at the distance that PET-MAD's relaxation or else the clean cell gave, unless r²SCAN's stress across it was over 0.3 GPa and so reset that. HSE06, also in our DFT code, ran on the whole cell at r²SCAN's structures. Its value is its difference from r²SCAN on 2×2, added to r²SCAN's. Taking that on 2×2 with another shift instead moves the energies and shifts that are given by up to 0.04 eV. For 4 of HSE06's sites our DFT code warned that a state with a gap or unpaired electrons might lie lower, which wasn't pursued. Band edges are the bulk crystal's in the same functional, placed in the cell by the potential at its atoms. For the lower density, only each region's lowest site, and any undistorted rival of a distorted one, were relaxed again by r²SCAN in a wider cell, with spin where they had it and values on 3×3. The meshes leave a change of under about 0.03 eV between the densities unresolved. A site has spin only where a moment is given. Nothing has spin–orbit coupling.", "check_against_measurements": "This method failed its check against measurements: r²SCAN missed 14 segregation and partition energies at silicides and germanides by 0.46 eV (root mean square), against 0.28 eV for guessing zero, though nearly all of those rest on one study each and about half weren't at equilibrium. Its shifts at the lowest site missed 22 measured changes in the effective barrier, mostly at unknown densities of dopant, by 0.26 eV, against 0.29 eV for guessing no change, and had the right sign for only 11 of the 15 that were 0.1 eV or more. No measurement tested the segregation energy from the semiconductor's interior, which site is lowest, the barriers themselves, or any value in HSE06 or at the lower density.", "numerical_checks": "In 24 cases at contacts, r²SCAN single points in VASP came within 0.08 eV of our DFT code's for one segregation energy each and any shift, and a finer k-mesh moved those by up to 0.04 eV. A longer search found no lower site for that energy but for a form of Se in Si that only a dense sheet can take. A slab thinner by a fifth moved four dopants' energies at one contact by up to 0.07 eV from the semiconductor's interior and 0.13 eV from the metal's.", "limits": "This is one ordered interface at 0 K, with one dopant atom in each cell. It has no steps, dislocations, vacancies, clusters or second phases, which can dominate a real sample, and nothing tests whether so much of the dopant would dissolve.", "interface": "Calculated figures here are r²SCAN's, unless another method is named. NiGe (MnP type, space group Pnma, with a = 5.31, b = 3.45 and c = 5.80 Å before straining) is laid with its (010) face on Ge(001), and its [0 0 1] direction along the semiconductor's [1 0 0]. The semiconductor has r²SCAN's own lattice, and the contact is strained to fit it, by −2.2% along that direction and +6.9% across it. This orientation was picked because it fits a small cell, and needn't be the one in which a real film grows. The Ge ends in a plane of 4 Ge. The next plane has 2 Ge, and the one over it 4 Ni and 4 Ge. At the interface, 2 Ge lie off the contact's own sites, and are counted with it. The bonds from the semiconductor to the contact, up to 1.2 times the sum of the covalent radii, are 6 Ge–Ni of 2.45 to 2.54 Å and 4 Ge–Ge of 2.48 to 2.53 Å. The slab has 30 Å of the semiconductor under 16 Å of the contact. The contact's far face is held on the strained crystal's sites, and is bare. Hydrogen closes every bond of the semiconductor's far face. The learned potential PET-MAD searched over where each crystal ends and how the two lie, with single atoms of Ni and Ge added or removed, and r²SCAN relaxed 10 of its lowest structures. The lowest of those was taken. Short anneals with that potential then found no lower arrangement of the same atoms. The search may have missed a lower structure, and kept only abrupt ones, so any mixing or further reaction of the two crystals is left out. The structure wasn't compared with a measured one.", "definitions": "The segregation energy is that of the cell with H on the lowest site found at the interface, less that with it on the lowest found in one side's interior, both as an interstitial. It is negative where the dopant prefers the interface, which reaches from about 3.9 Å under the boundary to 4.3 Å over it. The boundary is the height at which Ge, below, meets NiGe. The energies in sites count from that lowest site at the interface. Every cell is neutral and has one dopant, so in an interior too the dopants form a sheet. Its carriers can pass to the other side, 1 to 2 nm away, so that reference isn't a bulk crystal's at a set Fermi level. The shift is the doped cell's barrier for electrons less the clean cell's, from the electrostatic potential at the deep atoms of each side, so that it includes any band bending in the first 1 to 2 nm. The barrier for holes changes by as much the other way. A barrier lies between the Fermi level and a band edge of bulk Ge, and is negative where the Fermi level is in that band. H was also tried in place of Ge or Ni, with DFT only where the potential put that near the lowest. Sites that replace different atoms are compared at the chemical potentials that the crystals Ge and NiGe set.", "warnings": ["HSE06 had a coarse k-mesh here, on which other contacts' shifts were up to about 0.1 eV off.", "Some of these results are doubtful; see the notes after them."], "dopant_density_in_1e14_per_cm2": 1.55, "segregation_energy_eV": {"from the interior of Ge": {"r2SCAN": -1.34, "HSE06": -1.39}, "from the interior of NiGe": {"r2SCAN": -0.48, "HSE06": -0.46}}, "electron_barrier_shift_eV": {"r2SCAN": -0.04, "HSE06": -0.05}, "lowest_site_at_the_interface": {"relaxed_in": "r2SCAN", "place": "the interface", "sort": "as an interstitial", "height_over_the_boundary_A": 0.9, "neighbours": "2 Ni at 1.61 to 1.62 Å"}, "partition_energy_eV": {"inside NiGe less inside Ge": {"r2SCAN": -0.85, "HSE06": -0.94}}, "barriers_eV": {"r2SCAN": {"clean": {"for electrons": 0.35, "for holes": 0.01}, "doped": {"for electrons": 0.31, "for holes": 0.05}}, "HSE06": {"clean": {"for electrons": 0.64, "for holes": 0.11}, "doped": {"for electrons": 0.59, "for holes": 0.16}}}, "at_a_lower_density_in_r2SCAN": {"dopant_density_in_1e14_per_cm2": 0.78, "segregation_energy_eV": {"from the interior of Ge": -1.24, "from the interior of NiGe": -0.48}, "electron_barrier_shift_eV": -0.02, "neighbours_at_the_interface": "2 Ni at 1.61 Å"}, "over_all_sorts_of_site_in_r2SCAN": {"lowest_sort": {"at the interface": "in place of Ge", "inside Ge": "as an interstitial", "inside NiGe": "as an interstitial"}, "segregation_energy_eV": {"from the interior of Ge": -1.68, "from the interior of NiGe": -0.82}, "electron_barrier_shift_eV": 0.05}, "sites": [{"relaxed_in": "r2SCAN", "place": "the interior of Ge", "sort": "as an interstitial", "height_over_the_boundary_A": -16.7, "neighbours": "2 Ge at 1.67 Å", "counts_as_the_interface": false, "energy_eV": {"r2SCAN": 1.34, "HSE06": 1.39}, "raises_the_upper_ends_levels_against_the_lowers_by_eV": {"r2SCAN": 0.69}}, {"relaxed_in": "r2SCAN", "place": "the interface", "sort": "as an interstitial", "height_over_the_boundary_A": 0.3, "neighbours": "1 Ge at 1.62 Å and 1 Ni at 1.72 Å", "counts_as_the_interface": true, "energy_eV": {"r2SCAN": 0.07, "HSE06": 0.09}, "electron_barrier_shift_eV": {"r2SCAN": -0.1, "HSE06": -0.11}}, {"relaxed_in": "r2SCAN", "place": "the first atomic layer of NiGe", "sort": "in place of Ge", "height_over_the_boundary_A": 0.4, "neighbours": "1 Ge at 1.55 Å", "replaces_atom": 101, "moved_off_that_site_A": 1.1, "counts_as_the_interface": true, "energy_eV": {"r2SCAN": -0.34, "HSE06": -0.29}, "electron_barrier_shift_eV": {"r2SCAN": 0.05, "HSE06": 0.04}}, {"relaxed_in": "r2SCAN", "place": "the interface", "sort": "as an interstitial", "height_over_the_boundary_A": 0.5, "neighbours": "1 Ni at 1.53 Å and 1 Ge at 1.78 Å", "counts_as_the_interface": true, "energy_eV": {"r2SCAN": 0.33}, "electron_barrier_shift_eV": {"r2SCAN": -0.01}}, {"relaxed_in": "r2SCAN", "place": "the interface", "sort": "as an interstitial", "height_over_the_boundary_A": 0.9, "neighbours": "2 Ni at 1.61 to 1.62 Å", "counts_as_the_interface": true, "energy_eV": {"r2SCAN": 0.0, "HSE06": 0.0}, "electron_barrier_shift_eV": {"r2SCAN": -0.04, "HSE06": -0.05}}, {"relaxed_in": "r2SCAN", "place": "the interface", "sort": "as an interstitial", "height_over_the_boundary_A": 1.8, "neighbours": "2 Ni at 1.62 to 1.63 Å", "counts_as_the_interface": true, "energy_eV": {"r2SCAN": 0.33}, "electron_barrier_shift_eV": {"r2SCAN": -0.02}}, {"relaxed_in": "r2SCAN", "place": "the interior of NiGe", "sort": "as an interstitial", "height_over_the_boundary_A": 8.4, "neighbours": "3 Ni at 1.63 to 1.73 Å", "counts_as_the_interface": false, "energy_eV": {"r2SCAN": 0.48, "HSE06": 0.46}}, {"relaxed_in": "r2SCAN", "place": "the interior of NiGe", "sort": "as an interstitial", "height_over_the_boundary_A": 10.0, "neighbours": "3 Ni at 1.63 to 1.75 Å", "counts_as_the_interface": false, "energy_eV": {"r2SCAN": 0.5}}], "change_in_an_electrons_potential_energy": {"about": "In r²SCAN, with the dopant on that lowest site: the median over the other atoms in slices of 4 Å, against the deep atoms of Ge.", "height_over_the_boundary_A": [-29, -26, -22, -17, -14, -10, -6, -2, 2, 6, 10, 14, 17], "eV": [0.0, 0.0, 0.0, 0.0, 0.0, 0.0, -0.01, -0.01, 0.0, 0.04, 0.04, 0.04, 0.04]}, "structures": {"about": "Cartesian positions in Å, both relaxed in r²SCAN. The doped one has the lowest site at the interface, and began from PET-MAD's relaxed structure. Atoms count from 1.", "cell": [[8.0261, 0.0, 0.0], [0.0, 8.0261, 0.0], [0.0, 0.0, 61.1142]], "boundary_z": 37.95, "held_atoms": [1, 2, 8, 9, 15, 16, 22, 23, 29, 30, 31, 32, 33, 34, 35, 36, 144, 145, 148, 149, 151, 152, 153, 154, 168, 169, 172, 173, 175, 176, 177, 178], "clean": ["Ge 3.985 5.715 7.808", "Ge 5.991 2.055 9.137", "Ge 5.990 4.057 10.553", "Ge 7.996 8.018 11.969", "Ge 7.996 1.998 13.388", "Ge 1.976 6.015 14.808", "Ge 1.975 8.021 16.228", "Ge 3.984 1.701 7.810", "Ge 5.990 6.068 9.138", "Ge 5.990 0.044 10.553", "Ge 7.996 4.005 11.969", "Ge 7.996 6.011 13.388", "Ge 1.976 2.002 14.808", "Ge 1.975 4.008 16.229", "Ge 7.997 5.714 7.810", "Ge 1.977 2.055 9.137", "Ge 1.977 4.057 10.553", "Ge 3.983 8.018 11.969", "Ge 3.983 1.998 13.388", "Ge 5.989 6.015 14.808", "Ge 5.988 8.021 16.229", "Ge 7.997 1.702 7.808", "Ge 1.979 6.068 9.137", "Ge 1.977 0.044 10.552", "Ge 3.983 4.005 11.969", "Ge 3.983 6.011 13.388", "Ge 5.989 2.002 14.808", "Ge 5.988 4.008 16.228", "H 3.984 4.208 7.546", "H 3.985 6.365 6.424", "H 3.985 2.345 6.423", "H 3.983 0.193 7.555", "H 7.997 6.357 6.423", "H 7.998 4.206 7.557", "H 7.997 2.353 6.425", "H 7.997 0.195 7.545", "Ge 3.982 4.007 17.649", "Ge 3.981 6.013 19.071", "Ge 5.987 1.998 20.492", "Ge 5.987 4.005 21.912", "Ge 7.994 8.017 23.334", "Ge 7.992 1.996 24.757", "Ge 1.972 6.005 26.178", "Ge 1.973 8.015 27.591", "Ge 3.988 4.002 29.017", "Ge 3.981 8.020 17.650", "Ge 3.981 2.000 19.071", "Ge 5.987 6.012 20.492", "Ge 5.986 8.018 21.915", "Ge 7.991 4.004 23.335", "Ge 7.992 6.010 24.756", "Ge 1.973 2.000 26.177", "Ge 1.970 4.002 27.607", "Ge 3.969 8.012 29.023", "Ge 7.994 4.007 17.650", "Ge 7.994 6.013 19.071", "Ge 1.974 1.999 20.492", "Ge 1.973 4.005 21.915", "Ge 3.978 8.017 23.335", "Ge 3.979 1.997 24.756", "Ge 5.986 6.013 26.178", "Ge 5.983 8.015 27.607", "Ge 7.982 3.999 29.023", "Ge 7.995 8.020 17.649", "Ge 7.994 2.000 19.071", "Ge 1.974 6.011 20.492", "Ge 1.974 8.018 21.912", "Ge 3.981 4.004 23.334", "Ge 3.979 6.009 24.757", "Ge 5.985 1.992 26.178", "Ge 5.986 4.002 27.591", "Ge 8.001 8.015 29.017", "Ge 3.977 6.003 30.444", "Ge 5.981 1.965 31.864", "Ge 5.987 4.000 33.226", "Ge 0.027 -0.008 34.689", "Ge 7.961 1.966 36.166", "Ge 1.948 5.581 37.628", "Ge 3.978 1.997 30.438", "Ge 5.988 6.033 31.862", "Ge 5.971 8.010 33.342", "Ge 7.919 3.984 34.728", "Ge 8.013 6.022 36.116", "Ge 2.004 2.338 37.580", "Ni 1.621 3.924 39.402", "Ni 3.011 1.467 39.757", "Ge 3.442 7.171 39.843", "Ge 3.871 3.699 39.835", "Ni 1.663 7.897 41.412", "Ni 1.603 3.942 43.043", "Ni 3.154 1.412 42.972", "Ni 3.164 5.394 41.358", "Ge 0.844 5.525 41.235", "Ge 3.316 7.098 43.036", "Ge 3.941 3.741 43.020", "Ge 1.482 2.252 41.350", "Ni 1.658 7.904 44.644", "Ni 3.160 5.394 44.689", "Ge 0.808 5.582 44.674", "Ge 1.494 2.205 44.670", "Ge 5.664 3.999 38.279", "Ge 7.990 1.990 30.444", "Ge 1.968 5.978 31.864", "Ge 1.974 8.013 33.226", "Ge 4.040 4.005 34.689", "Ge 3.948 5.979 36.166", "Ge 5.961 1.568 37.628", "Ge 7.991 6.010 30.438", "Ge 1.975 2.020 31.862", "Ge 1.958 3.997 33.342", "Ge 3.906 7.997 34.728", "Ge 4.000 2.009 36.116", "Ge 6.017 6.352 37.580", "Ni 5.634 7.937 39.402", "Ni 7.024 5.480 39.757", "Ge 7.455 3.158 39.843", "Ge 7.885 7.712 39.835", "Ni 5.676 3.884 41.412", "Ni 5.616 7.955 43.043", "Ni 7.167 5.425 42.972", "Ni 7.177 1.381 41.358", "Ge 4.857 1.512 41.235", "Ge 7.329 3.085 43.036", "Ge 7.954 7.754 43.020", "Ge 5.495 6.265 41.350", "Ni 5.671 3.891 44.644", "Ni 7.173 1.381 44.689", "Ge 4.821 1.569 44.674", "Ge 5.507 6.218 44.670", "Ge 1.651 8.012 38.279", "Ni 5.644 7.931 46.319", "Ni 7.140 5.427 46.346", "Ge 7.312 3.100 46.333", "Ge 7.992 7.752 46.331", "Ni 5.672 3.890 48.016", "Ni 5.629 7.937 49.647", "Ni 7.141 5.429 49.650", "Ni 7.174 1.380 47.969", "Ge 4.839 1.558 47.992", "Ge 7.332 3.082 49.636", "Ge 7.960 7.753 49.637", "Ge 5.490 6.231 47.989", "Ni 5.668 3.887 51.264", "Ni 5.629 7.942 52.956", "Ni 7.132 5.433 52.956", "Ni 7.174 1.377 51.282", "Ge 4.840 1.564 51.323", "Ge 7.310 3.095 52.956", "Ge 7.966 7.765 52.956", "Ge 5.484 6.222 51.320", "Ni 5.661 3.897 54.614", "Ni 7.165 1.387 54.614", "Ge 4.827 1.565 54.614", "Ge 5.484 6.234 54.614", "Ni 1.631 3.918 46.319", "Ni 3.127 1.414 46.346", "Ge 3.299 7.114 46.333", "Ge 3.979 3.739 46.331", "Ni 1.659 7.903 48.016", "Ni 1.616 3.924 49.647", "Ni 3.128 1.416 49.650", "Ni 3.161 5.393 47.969", "Ge 0.826 5.571 47.992", "Ge 3.319 7.095 49.636", "Ge 3.947 3.740 49.637", "Ge 1.477 2.218 47.989", "Ni 1.655 7.900 51.264", "Ni 1.616 3.929 52.956", "Ni 3.119 1.419 52.956", "Ni 3.161 5.390 51.282", "Ge 0.827 5.577 51.323", "Ge 3.296 7.108 52.956", "Ge 3.953 3.752 52.956", "Ge 1.471 2.209 51.320", "Ni 1.648 7.910 54.614", "Ni 3.151 5.400 54.614", "Ge 0.814 5.578 54.614", "Ge 1.470 2.221 54.614"], "doped": ["Ge 3.985 5.715 7.723", "Ge 5.991 2.055 9.053", "Ge 5.989 4.057 10.468", "Ge 7.996 8.020 11.883", "Ge 7.995 2.001 13.302", "Ge 1.975 6.020 14.722", "Ge 1.974 8.026 16.142", "Ge 3.984 1.701 7.725", "Ge 5.990 6.068 9.053", "Ge 5.989 0.044 10.468", "Ge 7.996 4.008 11.884", "Ge 7.995 6.014 13.302", "Ge 1.975 2.007 14.722", "Ge 1.974 4.013 16.142", "Ge 7.998 5.714 7.726", "Ge 1.977 2.055 9.053", "Ge 1.977 4.057 10.468", "Ge 3.983 8.021 11.884", "Ge 3.982 2.001 13.302", "Ge 5.988 6.020 14.722", "Ge 5.987 8.026 16.142", "Ge 7.997 1.702 7.723", "Ge 1.979 6.068 9.053", "Ge 1.977 0.044 10.467", "Ge 3.983 4.007 11.884", "Ge 3.982 6.014 13.302", "Ge 5.988 2.007 14.722", "Ge 5.987 4.013 16.142", "H 3.984 4.208 7.461", "H 3.985 6.365 6.340", "H 3.985 2.345 6.339", "H 3.983 0.193 7.471", "H 7.997 6.357 6.339", "H 7.998 4.206 7.473", "H 7.997 2.353 6.340", "H 7.998 0.195 7.460", "Ge 3.980 4.014 17.562", "Ge 3.979 6.020 18.984", "Ge 5.986 2.008 20.404", "Ge 5.986 4.014 21.824", "Ge 7.993 8.029 23.246", "Ge 7.991 2.008 24.669", "Ge 1.972 6.020 26.087", "Ge 1.973 8.028 27.502", "Ge 3.984 4.019 28.929", "Ge 3.980 8.027 17.563", "Ge 3.979 2.007 18.983", "Ge 5.986 6.022 20.404", "Ge 5.985 8.028 21.826", "Ge 7.990 4.015 23.247", "Ge 7.991 6.023 24.667", "Ge 1.972 2.013 26.090", "Ge 1.970 4.018 27.516", "Ge 3.968 8.026 28.936", "Ge 7.993 4.014 17.563", "Ge 7.993 6.020 18.984", "Ge 1.973 2.009 20.405", "Ge 1.972 4.014 21.827", "Ge 3.978 8.029 23.247", "Ge 3.979 2.010 24.669", "Ge 5.986 6.026 26.091", "Ge 5.984 8.028 27.521", "Ge 7.985 4.018 28.935", "Ge 7.993 8.027 17.563", "Ge 7.993 2.007 18.983", "Ge 1.973 6.020 20.405", "Ge 1.973 8.028 21.825", "Ge 3.981 4.015 23.247", "Ge 3.980 6.022 24.668", "Ge 5.985 2.006 26.092", "Ge 5.986 4.017 27.505", "Ge 8.002 8.030 28.931", "Ge 3.974 6.019 30.360", "Ge 5.985 1.989 31.763", "Ge 5.991 4.012 33.139", "Ge 0.009 0.018 34.601", "Ge 7.935 1.978 36.094", "Ge 2.016 5.686 37.443", "Ge 3.976 2.014 30.348", "Ge 5.985 6.049 31.777", "Ge 5.971 8.040 33.238", "Ge 7.919 3.994 34.647", "Ge 8.011 6.044 36.014", "Ge 1.971 2.357 37.506", "Ni 1.499 4.050 39.214", "Ni 2.966 1.494 39.735", "Ge 3.462 7.189 39.804", "Ge 3.764 3.734 39.787", "Ni 1.676 7.877 41.399", "Ni 1.609 3.924 43.036", "Ni 3.159 1.406 42.974", "Ni 3.170 5.419 41.330", "Ge 0.860 5.532 41.332", "Ge 3.333 7.093 43.031", "Ge 3.950 3.743 42.985", "Ge 1.460 2.230 41.365", "Ni 1.658 7.894 44.633", "Ni 3.165 5.382 44.681", "Ge 0.813 5.566 44.673", "Ge 1.490 2.199 44.665", "Ge 5.615 4.001 38.298", "Ge 7.998 2.009 30.353", "Ge 1.967 5.995 31.786", "Ge 1.971 8.031 33.152", "Ge 4.046 4.012 34.607", "Ge 4.039 6.015 36.044", "Ge 5.949 1.582 37.585", "Ge 7.991 6.026 30.356", "Ge 1.978 2.035 31.780", "Ge 1.960 4.012 33.263", "Ge 3.920 8.042 34.637", "Ge 3.991 2.033 36.064", "Ge 6.051 6.329 37.540", "Ni 5.659 7.912 39.353", "Ni 7.139 5.393 39.740", "Ge 7.424 3.025 39.795", "Ge 7.897 7.695 39.823", "Ni 5.657 3.890 41.327", "Ni 5.619 7.945 43.023", "Ni 7.149 5.413 42.978", "Ni 7.147 1.338 41.358", "Ge 4.828 1.522 41.203", "Ge 7.297 3.074 43.011", "Ge 7.954 7.745 43.015", "Ge 5.517 6.269 41.307", "Ni 5.662 3.890 44.639", "Ni 7.172 1.374 44.681", "Ge 4.830 1.559 44.667", "Ge 5.502 6.223 44.665", "Ge 1.648 8.041 38.254", "Ni 5.646 7.925 46.329", "Ni 7.138 5.422 46.336", "Ge 7.309 3.094 46.325", "Ge 7.993 7.749 46.326", "Ni 5.672 3.884 48.009", "Ni 5.628 7.934 49.636", "Ni 7.141 5.426 49.653", "Ni 7.174 1.377 47.967", "Ge 4.834 1.556 47.987", "Ge 7.332 3.079 49.634", "Ge 7.961 7.750 49.634", "Ge 5.491 6.221 47.988", "Ni 5.668 3.885 51.265", "Ni 5.629 7.942 52.956", "Ni 7.132 5.433 52.956", "Ni 7.174 1.374 51.279", "Ge 4.842 1.560 51.322", "Ge 7.310 3.095 52.956", "Ge 7.966 7.765 52.956", "Ge 5.484 6.224 51.319", "Ni 5.661 3.897 54.614", "Ni 7.165 1.387 54.614", "Ge 4.827 1.565 54.614", "Ge 5.484 6.234 54.614", "Ni 1.630 3.910 46.321", "Ni 3.128 1.406 46.330", "Ge 3.299 7.104 46.328", "Ge 3.976 3.733 46.328", "Ni 1.660 7.898 48.009", "Ni 1.617 3.920 49.641", "Ni 3.127 1.413 49.653", "Ni 3.159 5.387 47.970", "Ge 0.821 5.568 47.989", "Ge 3.316 7.093 49.634", "Ge 3.949 3.735 49.636", "Ge 1.480 2.210 47.986", "Ni 1.655 7.899 51.264", "Ni 1.616 3.929 52.956", "Ni 3.119 1.420 52.956", "Ni 3.162 5.388 51.278", "Ge 0.829 5.574 51.322", "Ge 3.297 7.108 52.956", "Ge 3.953 3.752 52.956", "Ge 1.470 2.210 51.320", "Ni 1.648 7.910 54.614", "Ni 3.152 5.400 54.614", "Ge 0.814 5.578 54.614", "Ge 1.471 2.221 54.614", "H 0.411 5.175 38.815"]}, "notes_on_the_results": {"warnings": ["At the interface r²SCAN puts H 0.34 eV lower in place of Ge, so the main values aren't those of its lowest site.", "In r²SCAN the Fermi level of the clean cell lies at or past a band edge of Ge. Carriers then limit the shift, which depends on the method's gap and the slab's thickness."]}, "run_times": ["r²SCAN relaxation in our DFT code, 37 runs (178 to 179 atoms): 524 to 1,739 s each on 16 vCPUs (AMD EPYC).", "search of the dopant's sites with the learned potential PET-MAD (178 atoms): 748 s on 16 vCPUs (AMD EPYC).", "r²SCAN single point in our DFT code, 14 runs (2 to 179 atoms): 5 to 261 s each on 16 vCPUs (AMD EPYC).", "run in our DFT code that needed a larger machine (179 atoms): 1,808 s on 32 vCPUs (AMD EPYC).", "r²SCAN relaxation in our DFT code (179 atoms): 1,392 s on 60 vCPUs (Intel Xeon).", "r²SCAN relaxation in our DFT code, 8 runs (179 to 357 atoms): 485 to 1,905 s each on 32 vCPUs (AMD EPYC).", "r²SCAN single point in our DFT code, 10 runs (178 to 179 atoms): 250 to 625 s each on 32 vCPUs (AMD EPYC).", "HSE06 single point in our DFT code, 12 runs (178 to 179 atoms): 400 to 501 s each on 32 vCPUs (AMD EPYC).", "HSE06 single point in our DFT code (2 atoms): 7 s on 16 vCPUs (AMD EPYC).", "r²SCAN single point in our DFT code, 4 runs (356 to 357 atoms): 388 to 676 s each on 60 vCPUs (Intel Xeon).", "r²SCAN band edges of a bulk crystal in our DFT code, 2 runs (2 atoms): 6 to 7 s each on 16 vCPUs (AMD EPYC).", "HSE06 band edges of a bulk crystal in our DFT code (2 atoms): 9 s on 16 vCPUs (AMD EPYC)."]}